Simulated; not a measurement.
{"formula": "BaPdAl", "space_group": "Pbcm", "property": "Bader charges", "method": {"name": "r²SCAN, with Bader's analysis of the density", "program": "our DFT code", "known_error": "In our tests on over 100 crystals, our DFT code's and VASP's mean charges of an element differed by 0.01 e in the median, and by about 0.3 e at most, in perchlorates, where our DFT code's match a calculation with all the electrons."}, "notes": ["A Bader charge is not an oxidation state: in a salt it's usually smaller, and in an alloy it also counts how the atoms share the space.", "Our own script averages the atoms' charges, and gives any maximum of the density on a bond between two like atoms of a non-metal or metalloid to those atoms.", "Electrons between the atoms, as in an electride, count as an atom's unless the density has a maximum there."], "caution": "The crystal's structure or ground state is in some doubt; see the notes after the results.", "structure": {"cell": {"a": 6.578, "b": 8.02, "c": 5.713}, "sites": [["Ba", "4d", 0.1426, 0.0854, 0.25], ["Pd", "4d", 0.3882, 0.4803, 0.25], ["Al", "4c", 0.5799, 0.25, 0]], "relaxed_in": "r²SCAN", "starting_structure": "a calculated one, made by putting other elements into a structure from the Materials Project or the Crystallography Open Database and relaxing it with the learned potential PET-OMat"}, "values": {"mean_charges_e": {"Ba": 1.05, "Pd": -1.99, "Al": 0.93}, "mean_basin_volumes_Å3": {"Ba": 29.1, "Pd": 30.3, "Al": 15.9}}, "ground_state": {"method": "r²SCAN", "program": "our DFT code", "energy_above_hull_meV_per_atom": 34, "magnetic_order": "none"}, "notes_on_the_results": {"notes": ["The remaining notes are on the crystal's structure and ground state.", "Another structure of this formula, one built by analogy with a form of BaPdGa, in space group P2_13, lies 32 meV per atom below the crystal."]}, "run_times": {"this_property": ["Our DFT code, r²SCAN single point with Bader charges (12 atoms, 300 k-points): 19 s on 16 vCPUs (Intel Xeon)."]}}